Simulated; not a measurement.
{"material": "amorphous SiO₂/largely crystalline HfO₂ with an oxide layer of 75% Li and 25% Y", "family": "dipole layers between amorphous silica and largely crystalline hafnia", "design": {"dopant": "Y", "codopant": "Li", "share": 75}, "added_cations_1e14_per_cm2": {"Li": 5.44, "Y": 1.81}, "method": "Learned potentials made this structure. NEP89 quenched the two films, and PET-MAD relaxed them, and then, with every mass set to 25 u, melted the middle of the stack at 5000 K, held it at 3200 K for 4.5 ps, cooled it to 1400 K in 9 ps and then to 100 K, and relaxed it. r²SCAN at 500 eV (PAW, Γ point, dipole correction) then relaxed it for up to 12 steps, towards 0.12 eV/Å. Atoms tagged 0 stayed where the potentials put them, and those tagged 2 moved as one body. The undoped stacks' and crystalline oxides' values were calculated beforehand in the DFT code, with the same PAW files. A threshold shift is the vacuum step of a blank, which is the same stack with a layer of HfO₂, less this stack's.", "check_against_measurements": "This method missed its check: for six elements, differences between mean shifts were 0.32 V off, where 0.25 was allowed and predicting no change gives 0.44. That supports a large change's direction, and not its size. The other quantities are unchecked. No measured shift was compared for Li. Measured with Y alone, in other stacks: −0.14 V for 0.1 nm of its oxide, and −0.22 V for 0.7 nm (Zheng et al., IEEE Transactions on Electron Devices, 2022).", "limits": "There is no silicon channel, gate metal or fixed charge, and the layer was put at the interface by hand. The potentials have no explicit long-range electrostatics. PET-MAD's energies favour large dipoles more than r²SCAN's do, so it probably exaggerates differences between layers. The slab's free faces can set its gap. The melt's height is fixed by an assumed volume for each oxide, which the added thickness mostly repeats.", "note": "This is one small glass. Its step scatters from glass to glass by 0.6 to 1.2 V, depending on the layer, so only the mean of many is a prediction. A state's shares are as the DFT code divides it among the atoms, and another division would give other shares.", "zero_of_the_shifts": "The blank only adds HfO₂ to HfO₂, which should shift nothing, yet its vacuum step lies 0.26 ± 0.05 V from that of the stack with no layer, for an unknown cause. So the zero of these shifts is unsure by about that much, and those from the blank were mostly more negative than the measured ones.", "threshold_shift_of_all_cells_V": {"mean": -0.751, "standard_error": 0.082, "cells": 127, "mean_from_the_stack_with_no_layer": -0.49}, "r2SCAN": {"vacuum_step_hafnia_less_silica_eV": 0.043, "slab_gap_eV": 4.165, "highest_filled_state_shares": {"O": 0.95, "Si": 0.0, "Hf": 0.05, "Li": 0.0, "Y": 0.0}, "lowest_empty_state_shares": {"O": 0.53, "Si": 0.07, "Hf": 0.32, "Li": 0.05, "Y": 0.02}, "threshold_shift_V": -1.665, "largest_force_left_eV_per_angstrom": 0.249, "dopants": {"Li": {"effective_coordination_number": 2.68, "oxygen_bond_angstrom": 1.935, "share_of_its_oxygens_on_Si": 0.59, "share_of_its_oxygens_on_Hf": 0.47}, "Y": {"effective_coordination_number": 6.0, "oxygen_bond_angstrom": 2.317, "share_of_its_oxygens_on_Si": 0.5, "share_of_its_oxygens_on_Hf": 0.57}}, "Si_O_Si_bridges": 43, "oxygens_on_one_Si": 11, "O_O_bonds": 0}, "structure_from_the_learned_potentials": {"cell_angstrom": [10.5, 10.5, 28.0], "elements": "O Si O Si O O O Si Si Si Si O O O O O O O Si O O O O O O O O Si Si O O O Si Si Si Si O O O O O Si O Si Si O O Si O O O Si Si Si O O Si O O O O O O O O O O Si Si O O Si O O O O Hf O Hf O Hf O O O O O O O Hf O O O O Hf O Hf Hf Hf Hf Hf O O O O O O O O Hf Hf O O O O O O O O Hf Hf O O Hf O Hf O O Hf O Hf O Hf O O Hf O Hf O Hf Hf O Hf O O O Li Li O Li Li Y O Y Li Li O O O", "tags": "11100011011101111000110011011101001011001111000111100000000100000100000112211211111112122112122122112222121111211122211212222222211211212212112211111111111111", "positions_angstrom": [[4.044, 10.472, 12.421], [1.598, 5.112, 11.124], [7.93, 4.172, 11.817], [8.991, 2.382, 6.433], [5.299, 9.043, 7.332], [9.316, 6.219, 5.347], [5.355, 3.895, 12.161], [7.884, 0.562, 11.829], [4.609, 7.704, 7.915], [2.679, 0.607, 11.874], [6.687, 3.218, 11.49], [7.011, 9.737, 12.018], [9.418, 9.768, 7.694], [7.377, 0.9, 15.369], [6.842, 5.726, 9.703], [4.493, 5.61, 14.042], [4.274, 5.218, 9.623], [3.86, 3.095, 8.22], [1.38, 1.75, 6.792], [6.755, 5.609, 5.339], [9.252, 0.61, 12.631], [4.897, 7.718, 9.513], [10.026, 8.776, 5.346], [5.055, 3.831, 6.08], [1.966, 10.324, 10.521], [8.366, 0.978, 10.275], [8.08, 2.36, 7.787], [4.422, 5.208, 12.49], [9.303, 5.104, 11.917], [0.349, 8.83, 12.484], [10.437, 7.407, 7.545], [6.566, 2.76, 9.917], [5.292, 5.45, 6.013], [2.692, 6.386, 6.364], [2.667, 0.927, 9.496], [8.342, 5.941, 8.973], [5.149, 6.446, 11.693], [9.364, 5.313, 10.042], [0.071, 2.704, 6.705], [8.96, 0.892, 5.728], [1.885, 4.328, 9.747], [1.772, 7.796, 15.947], [0.363, 4.373, 11.868], [0.06, 7.713, 11.396], [9.948, 10.167, 6.196], [8.339, 5.241, 7.532], [8.464, 3.611, 5.514], [7.437, 1.62, 9.095], [1.298, 6.702, 11.022], [9.298, 6.817, 11.972], [3.087, 1.868, 10.784], [4.161, 2.634, 6.698], [5.199, 0.071, 7.847], [8.218, 5.172, 5.913], [0.951, 0.298, 6.194], [2.693, 2.35, 6.026], [10.4, 7.28, 5.914], [2.547, 5.174, 7.457], [3.906, 0.121, 8.825], [10.249, 8.589, 10.011], [8.208, 7.57, 8.814], [5.4, 6.366, 7.38], [3.919, 6.022, 5.33], [6.625, 0.3, 8.555], [1.715, 1.569, 8.355], [2.89, 4.894, 12.099], [4.995, 1.237, 6.721], [9.597, 8.398, 8.544], [3.162, 4.442, 8.785], [3.12, 7.67, 7.258], [1.366, 6.71, 5.512], [5.404, 6.267, 10.09], [6.825, 1.796, 12.326], [1.827, 9.693, 22.666], [1.828, 6.195, 22.67], [8.548, 9.26, 17.621], [3.665, 3.301, 15.827], [1.825, 2.692, 22.666], [4.996, 7.254, 15.254], [7.612, 4.033, 17.486], [7.303, 9.533, 16.101], [1.401, 6.705, 14.824], [0.646, 7.838, 17.064], [5.261, 6.308, 18.993], [0.21, 6.103, 19.067], [4.232, 4.445, 20.657], [6.612, 6.133, 15.503], [9.482, 4.45, 20.656], [2.978, 7.944, 22.242], [3.397, 1.337, 14.998], [5.446, 0.593, 16.89], [9.485, 7.943, 20.657], [1.498, 0.981, 12.878], [2.974, 0.943, 22.239], [6.753, 0.946, 20.853], [2.289, 0.416, 16.385], [0.392, 9.693, 21.137], [5.643, 6.194, 21.141], [4.359, 8.133, 18.458], [6.538, 5.754, 17.472], [9.478, 0.949, 20.654], [1.507, 4.445, 20.852], [9.518, 9.697, 22.605], [9.516, 2.697, 22.606], [10.302, 4.65, 16.657], [9.52, 6.195, 22.612], [0.218, 9.686, 19.08], [1.981, 3.767, 14.768], [0.41, 5.007, 14.886], [9.51, 4.586, 18.447], [6.757, 4.446, 20.851], [8.062, 1.355, 17.987], [5.843, 7.924, 17.073], [3.32, 7.474, 16.528], [4.228, 0.944, 20.656], [7.079, 6.194, 22.67], [4.269, 9.696, 22.614], [1.87, 9.272, 15.23], [6.719, 2.221, 16.914], [8.224, 0.945, 22.238], [5.412, 9.668, 19.086], [4.269, 6.192, 22.61], [8.228, 7.944, 22.241], [1.512, 7.944, 20.85], [2.974, 4.442, 22.24], [7.076, 2.697, 22.668], [6.759, 7.943, 20.852], [5.639, 2.696, 21.14], [7.078, 9.693, 22.667], [9.768, 7.918, 18.49], [3.067, 2.124, 17.44], [5.64, 9.694, 21.141], [10.456, 2.744, 18.931], [0.357, 0.788, 16.524], [0.389, 2.695, 21.137], [4.648, 4.678, 16.936], [8.226, 4.445, 22.24], [1.503, 0.944, 20.85], [4.404, 0.925, 18.56], [0.391, 6.196, 21.141], [5.534, 2.559, 18.814], [9.866, 0.885, 18.37], [4.234, 7.95, 20.659], [4.266, 2.694, 22.609], [8.599, 8.952, 14.772], [0.134, 10.456, 11.298], [1.53, 2.841, 13.066], [9.39, 4.966, 13.647], [7.991, 8.375, 13.043], [6.313, 4.55, 14.493], [5.371, 0.767, 14.104], [5.655, 9.009, 14.676], [10.362, 10.098, 14.17], [4.292, 4.344, 18.792], [5.262, 9.348, 11.438], [5.549, 2.882, 15.15], [3.092, 9.843, 17.911], [8.289, 6.402, 18.258]]}, "structure_after_r2SCAN": {"cell_angstrom": [10.5, 10.5, 28.0], "elements": "O Si O Si O O O Si Si Si Si O O O O O O O Si O O O O O O O O Si Si O O O Si Si Si Si O O O O O Si O Si Si O O Si O O O Si Si Si O O Si O O O O O O O O O O Si Si O O Si O O O O Hf O Hf O Hf O O O O O O O Hf O O O O Hf O Hf Hf Hf Hf Hf O O O O O O O O Hf Hf O O O O O O O O Hf Hf O O Hf O Hf O O Hf O Hf O Hf O O Hf O Hf O Hf Hf O Hf O O O Li Li O Li Li Y O Y Li Li O O O", "tags": "11100011011101111000110011011101001011001111000111100000000100000100000112211211111112122112122122112222121111211122211212222222211211212212112211111111111111", "positions_angstrom": [[4.226, 10.288, 12.2], [1.605, 5.095, 11.06], [7.85, 4.246, 11.801], [8.991, 2.382, 6.433], [5.299, 9.043, 7.332], [9.316, 6.219, 5.347], [5.283, 3.718, 11.977], [8.084, 0.556, 11.708], [4.609, 7.704, 7.915], [2.807, 0.407, 11.835], [6.71, 3.179, 11.419], [7.169, 9.758, 11.894], [9.418, 9.768, 7.694], [7.766, 0.705, 15.08], [6.836, 5.729, 9.677], [4.488, 5.284, 14.013], [4.26, 5.24, 9.603], [3.86, 3.095, 8.22], [1.38, 1.75, 6.792], [6.755, 5.609, 5.339], [9.456, 0.582, 12.484], [4.912, 7.71, 9.523], [10.026, 8.776, 5.346], [5.055, 3.831, 6.08], [2.011, 10.236, 10.464], [8.493, 0.988, 10.154], [8.08, 2.36, 7.787], [4.445, 5.038, 12.435], [9.291, 5.107, 11.877], [0.487, 8.763, 12.434], [10.437, 7.407, 7.545], [6.594, 2.734, 9.856], [5.292, 5.45, 6.013], [2.692, 6.386, 6.364], [2.66, 0.91, 9.499], [8.342, 5.941, 8.973], [5.198, 6.331, 11.723], [9.344, 5.256, 10.024], [0.071, 2.704, 6.705], [8.96, 0.892, 5.728], [1.867, 4.257, 9.708], [2.036, 7.684, 15.552], [0.38, 4.419, 11.873], [0.115, 7.689, 11.352], [9.948, 10.167, 6.196], [8.339, 5.241, 7.532], [8.464, 3.611, 5.514], [7.467, 1.599, 9.066], [1.319, 6.672, 10.881], [9.333, 6.806, 11.904], [3.084, 1.794, 10.821], [4.161, 2.634, 6.698], [5.199, 0.071, 7.847], [8.218, 5.172, 5.913], [0.951, 0.298, 6.194], [2.693, 2.35, 6.026], [10.4, 7.28, 5.914], [2.547, 5.174, 7.457], [3.906, 0.121, 8.825], [10.262, 8.59, 9.992], [8.208, 7.57, 8.814], [5.4, 6.366, 7.38], [3.919, 6.022, 5.33], [6.625, 0.3, 8.555], [1.715, 1.569, 8.355], [2.91, 4.864, 11.988], [4.995, 1.237, 6.721], [9.597, 8.398, 8.544], [3.162, 4.442, 8.785], [3.12, 7.67, 7.258], [1.366, 6.71, 5.512], [5.406, 6.249, 10.101], [7.028, 1.78, 12.218], [2.127, 9.529, 22.26], [2.128, 6.031, 22.265], [8.799, 9.157, 17.364], [4.089, 3.314, 15.37], [2.125, 2.529, 22.261], [5.239, 7.072, 14.922], [7.959, 3.91, 17.052], [7.492, 9.38, 15.912], [1.682, 6.56, 14.438], [0.833, 7.728, 16.591], [5.581, 6.195, 18.613], [0.524, 5.959, 18.659], [4.532, 4.281, 20.251], [6.878, 5.998, 15.107], [9.782, 4.287, 20.25], [3.278, 7.78, 21.836], [3.766, 1.35, 14.55], [5.768, 0.407, 16.466], [9.785, 7.779, 20.252], [1.682, 0.763, 12.904], [3.274, 0.78, 21.833], [7.053, 0.782, 20.448], [2.601, 0.392, 15.902], [0.692, 9.529, 20.731], [5.943, 6.031, 20.735], [4.592, 7.971, 18.093], [6.84, 5.613, 17.088], [9.778, 0.786, 20.248], [1.807, 4.281, 20.446], [9.818, 9.533, 22.199], [9.816, 2.534, 22.201], [10.654, 4.531, 16.282], [9.82, 6.031, 22.207], [0.546, 9.511, 18.682], [2.228, 3.621, 14.474], [0.675, 4.873, 14.502], [9.829, 4.432, 18.053], [7.057, 4.282, 20.445], [8.392, 1.253, 17.654], [6.078, 7.756, 16.699], [3.543, 7.314, 16.207], [4.528, 0.781, 20.251], [7.379, 6.031, 22.264], [4.569, 9.532, 22.209], [2.176, 9.164, 14.876], [7.043, 2.101, 16.576], [8.524, 0.782, 21.833], [5.674, 9.5, 18.669], [4.569, 6.028, 22.204], [8.528, 7.78, 21.835], [1.812, 7.78, 20.445], [3.274, 4.279, 21.835], [7.376, 2.533, 22.262], [7.059, 7.78, 20.447], [5.939, 2.532, 20.735], [7.378, 9.53, 22.262], [10.052, 7.764, 18.104], [3.449, 2.024, 16.988], [5.94, 9.53, 20.736], [10.8, 2.596, 18.545], [0.65, 0.664, 16.16], [0.689, 2.531, 20.732], [5.017, 4.546, 16.646], [8.526, 4.282, 21.834], [1.803, 0.78, 20.444], [4.678, 0.77, 18.138], [0.691, 6.032, 20.735], [5.859, 2.382, 18.409], [10.178, 0.734, 18.029], [4.534, 7.786, 20.254], [4.566, 2.53, 22.203], [8.753, 8.73, 14.588], [0.288, 10.357, 11.312], [2.034, 2.588, 12.949], [9.346, 4.909, 13.587], [7.951, 8.269, 12.976], [7.547, 4.4, 14.192], [5.698, 0.593, 13.851], [5.899, 8.794, 14.294], [10.416, 10.026, 14.14], [4.588, 4.11, 18.409], [5.46, 9.292, 11.239], [5.994, 2.779, 14.83], [3.38, 9.77, 17.426], [8.598, 6.252, 17.878]]}, "run_times": ["melt and quench of 2 cells with the learned potential PET-MAD, 64 runs (158 atoms): 1,985 to 5,179 s each on 4 vCPUs (AMD EPYC, Intel Xeon).", "r²SCAN relaxation, 127 runs (158 atoms): 90 to 595 s each on 16 vCPUs (AMD EPYC, Intel Xeon).", "HSE06 single point, 4 runs (158 atoms): 403 to 1,016 s each on 16 vCPUs (AMD EPYC, Intel Xeon)."]}